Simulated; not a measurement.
{"material": "amorphous SiO₂/largely crystalline HfO₂ with an oxide layer of 50% Bi and 50% Sc, at 3.6×10¹⁴ cations/cm²", "family": "thinner and thicker dipole layers between amorphous silica and largely crystalline hafnia", "design": {"dopant": "Sc", "codopant": "Bi", "share": 50, "cations": 4}, "added_cations_1e14_per_cm2": {"Bi": 1.81, "Sc": 1.81}, "method": "Learned potentials made this structure. NEP89 quenched the two films, and PET-MAD relaxed them, and then, with every mass set to 25 u, melted the middle of the stack at 5000 K, held it at 3200 K for 4.5 ps, cooled it to 1400 K in 9 ps and then to 100 K, and relaxed it. r²SCAN at 500 eV (PAW, Γ point, dipole correction) then relaxed it for up to 12 steps, towards 0.12 eV/Å. Atoms tagged 0 stayed where the potentials put them, and those tagged 2 moved as one body. The undoped stacks' and crystalline oxides' values were calculated beforehand in the DFT code, with the same PAW files. A threshold shift is the vacuum step of a blank, which is the same stack with a layer of HfO₂, less this stack's. The blank's layer has as many cations as this one. What HSE06 adds to the blank is taken from a blank with eight. No cell was tested for whether bonds still join the silica to the hafnia.", "check_against_measurements": "At this dose the method failed its check. With La, Al and Y, mean shifts from the blank were 0.165 V off, where predicting no shift gives 0.166, though the three came out in the measured order. From the stack with no layer, which wasn't the check's zero, they were 0.05 V off. The measured values were interpolated or scaled from other doses, and the other elements and quantities are unchecked at this one. No measured shift was compared for Bi. Measured with Sc alone, in other stacks: −0.05 V for a whole film of its oxide, with fixed charge taken out (Adachi et al., ECS Transactions 11(4), 157, 2007).", "limits": "There is no silicon channel, gate metal or fixed charge, and the layer was put at the interface by hand. The potentials have no explicit long-range electrostatics. PET-MAD's energies favour large dipoles more than r²SCAN's do, so it probably exaggerates differences between layers. The slab's free faces can set its gap. The melt's height is fixed by an assumed volume for each oxide, which the added thickness mostly repeats.", "note": "This is one small glass. Its step scatters from glass to glass by 0.6 to 1.2 V, depending on the layer, so only the mean of many is a prediction. A state's shares are as the DFT code divides it among the atoms, and another division would give other shares.", "zero_of_the_shifts": "The blank only adds HfO₂ to HfO₂, which should shift nothing, yet its vacuum step lies 0.21 ± 0.05 V from that of the stack with no layer, for an unknown cause. So the zero of these shifts is unsure by about that much, and those from the blank were mostly more negative than the measured ones.", "threshold_shift_of_all_cells_V": {"mean": -0.332, "standard_error": 0.062, "cells": 126, "mean_from_the_stack_with_no_layer": -0.119}, "r2SCAN": {"vacuum_step_hafnia_less_silica_eV": -1.167, "slab_gap_eV": 4.285, "highest_filled_state_shares": {"Si": 0.01, "O": 0.95, "Hf": 0.04, "Sc": 0.0, "Bi": 0.0}, "lowest_empty_state_shares": {"Si": 0.02, "O": 0.27, "Hf": 0.12, "Sc": 0.53, "Bi": 0.07}, "threshold_shift_V": -0.168, "largest_force_left_eV_per_angstrom": 0.083, "dopants": {"Bi": {"effective_coordination_number": 2.97, "oxygen_bond_angstrom": 2.123, "share_of_its_oxygens_on_Si": 1.0, "share_of_its_oxygens_on_Hf": 0.0}, "Sc": {"effective_coordination_number": 4.3, "oxygen_bond_angstrom": 2.065, "share_of_its_oxygens_on_Si": 0.73, "share_of_its_oxygens_on_Hf": 0.55}}, "Si_O_Si_bridges": 39, "oxygens_on_one_Si": 18, "O_O_bonds": 0}, "structure_from_the_learned_potentials": {"cell_angstrom": [10.5, 10.5, 28.0], "elements": "Si O O Si Si O O O O Si O O O Si O Si O Si O O O O Si O Si Si Si Si O O Si O O O Si Si Si Si O O O O Si O O O Si O O O O O O O O Si O O O O O O O O O Si O Si O Si O Si O O O Hf O O Hf O Hf Hf Hf O O Hf Hf O Hf O O O Hf O Hf O O O O O Hf Hf O O Hf O Hf O O O O O O Hf Hf O O Hf O O O O O Hf O Hf O O O Hf O Hf O O O Hf Hf O O Hf O O O O Sc O Sc O O Bi O O Bi O", "tags": "0111101011101010110111000111001100110100100001010011111111011110001000012122112121212112222112111121222122111121111221221211222222122112121121211111111111", "positions_angstrom": [[6.169, 8.598, 8.469], [3.508, 2.872, 14.471], [9.03, 0.669, 9.933], [3.861, 1.329, 15.026], [8.058, 9.73, 13.901], [3.147, 6.063, 6.71], [2.08, 5.044, 13.091], [7.966, 6.501, 5.966], [5.305, 8.264, 9.78], [10.114, 7.765, 14.813], [6.737, 2.744, 14.084], [3.481, 0.656, 8.13], [6.837, 3.145, 16.91], [1.668, 5.991, 7.4], [4.528, 9.09, 12.028], [1.436, 3.488, 6.101], [2.782, 8.974, 10.042], [9.448, 3.58, 11.243], [7.749, 8.847, 8.66], [3.882, 6.306, 17.187], [4.865, 0.449, 10.184], [2.526, 0.762, 15.764], [9.06, 3.06, 6.446], [9.16, 4.525, 7.091], [2.323, 1.757, 8.317], [9.293, 10.116, 11.208], [1.426, 5.487, 11.668], [1.572, 7.892, 9.867], [2.502, 4.258, 5.088], [5.231, 5.897, 5.31], [9.14, 8.147, 9.193], [9.827, 3.153, 9.74], [0.892, 1.212, 8.839], [1.892, 6.64, 8.88], [4.32, 9.366, 10.481], [2.361, 4.063, 14.416], [6.396, 6.218, 6.454], [4.844, 9.427, 13.564], [6.425, 4.864, 7.391], [9.197, 1.808, 7.48], [8.481, 10.451, 15.296], [5.918, 7.503, 7.309], [6.14, 3.351, 6.814], [2.119, 2.193, 6.765], [5.834, 2.175, 7.884], [3.114, 2.796, 9.266], [3.899, 4.96, 5.737], [4.182, 0.453, 13.664], [10.445, 3.09, 5.506], [4.702, 3.563, 6.065], [4.149, 8.323, 14.474], [2.244, 2.238, 11.697], [1.349, 7.069, 11.297], [10.328, 4.936, 11.724], [2.325, 4.681, 10.628], [3.129, 3.27, 10.824], [4.626, 3.478, 11.4], [0.248, 8.59, 9.175], [7.493, 2.953, 5.931], [9.897, 2.581, 12.469], [0.332, 10.285, 11.635], [8.908, 8.573, 10.779], [7.883, 3.862, 11.503], [9.209, 6.753, 8.298], [0.376, 6.528, 6.479], [5.028, 0.92, 8.548], [8.32, 0.054, 12.474], [9.854, 1.72, 8.962], [5.696, 10.062, 8.048], [9.309, 6.097, 6.849], [1.32, 4.409, 7.46], [6.947, 3.722, 15.346], [7.305, 10.268, 21.095], [3.745, 3.722, 17.348], [2.051, 2.532, 22.86], [5.555, 3.904, 21.385], [5.582, 6.336, 19.015], [9.346, 6.487, 18.705], [3.807, 6.487, 22.488], [2.154, 9.014, 19.257], [2.055, 3.902, 21.387], [5.503, 10.029, 17.369], [9.054, 9.154, 21.388], [4.101, 0.607, 18.375], [5.558, 5.342, 22.911], [7.438, 2.403, 18.682], [0.416, 7.802, 18.726], [7.303, 7.742, 20.903], [0.307, 6.489, 22.488], [0.302, 7.741, 20.903], [9.055, 7.783, 22.861], [5.484, 8.903, 19.231], [2.209, 10.301, 17.516], [5.556, 0.092, 22.91], [2.134, 5.127, 17.611], [3.657, 8.834, 17.104], [8.986, 8.939, 19.165], [8.936, 3.633, 19.298], [2.052, 7.782, 22.863], [1.75, 1.454, 18.517], [2.054, 9.153, 21.389], [7.306, 6.489, 22.487], [3.8, 7.741, 20.904], [10.069, 6.116, 14.65], [0.305, 1.239, 22.485], [0.305, 10.266, 21.097], [0.17, 2.726, 18.711], [5.594, 3.424, 19.167], [0.358, 9.543, 17.447], [7.42, 5.833, 17.362], [0.301, 2.49, 20.901], [0.942, 3.278, 14.566], [1.142, 8.258, 14.752], [9.388, 5.763, 16.756], [7.372, 7.39, 18.754], [9.055, 0.092, 22.911], [3.798, 2.49, 20.902], [5.49, 4.945, 17.436], [0.306, 5.018, 21.098], [2.056, 0.091, 22.912], [2.023, 3.78, 19.281], [5.552, 2.534, 22.856], [2.133, 6.468, 19.147], [3.873, 7.572, 18.831], [2.058, 5.341, 22.912], [3.805, 1.24, 22.486], [9.052, 2.534, 22.857], [3.805, 5.017, 21.097], [5.552, 7.783, 22.859], [9.055, 3.904, 21.385], [5.128, 0.943, 15.955], [7.306, 1.24, 22.484], [3.804, 10.266, 21.098], [7.056, 0.539, 18.15], [0.258, 4.194, 17.31], [5.554, 9.154, 21.386], [3.635, 2.444, 18.841], [7.3, 2.493, 20.9], [5.82, 4.867, 15.44], [8.803, 9.966, 17.261], [9.056, 5.342, 22.911], [0.926, 6.71, 17.027], [7.306, 5.019, 21.095], [9.344, 1.419, 17.965], [9.905, 4.27, 13.901], [8.518, 4.241, 15.337], [2.804, 7.392, 15.487], [9.302, 7.851, 16.254], [7.074, 8.693, 17.204], [6.351, 2.405, 12.051], [6.452, 9.451, 13.876], [9.08, 8.456, 13.745], [1.057, 1.184, 13.014], [2.506, 5.241, 15.49]]}, "structure_after_r2SCAN": {"cell_angstrom": [10.5, 10.5, 28.0], "elements": "Si O O Si Si O O O O Si O O O Si O Si O Si O O O O Si O Si Si Si Si O O Si O O O Si Si Si Si O O O O Si O O O Si O O O O O O O O Si O O O O O O O O O Si O Si O Si O Si O O O Hf O O Hf O Hf Hf Hf O O Hf Hf O Hf O O O Hf O Hf O O O O O Hf Hf O O Hf O Hf O O O O O O Hf Hf O O Hf O O O O O Hf O Hf O O O Hf O Hf O O O Hf Hf O O Hf O O O O Sc O Sc O O Bi O O Bi O", "tags": "0111101011101010110111000111001100110100100001010011111111011110001000012122112121212112222112111121222122111121111221221211222222122112121121211111111111", "positions_angstrom": [[6.169, 8.598, 8.469], [3.21, 3.262, 14.471], [9.003, 0.645, 9.859], [3.566, 1.707, 14.942], [7.804, 10.062, 13.834], [3.147, 6.063, 6.71], [1.893, 5.314, 13.048], [7.966, 6.501, 5.966], [5.307, 8.323, 9.811], [9.815, 8.132, 14.796], [6.46, 3.277, 14.038], [3.481, 0.656, 8.13], [6.435, 3.65, 16.888], [1.668, 5.991, 7.4], [4.374, 9.276, 12.043], [1.436, 3.488, 6.101], [2.774, 9.006, 9.979], [9.262, 3.699, 11.21], [7.749, 8.847, 8.66], [3.505, 6.826, 17.175], [4.867, 0.503, 10.173], [2.219, 1.134, 15.659], [9.06, 3.06, 6.446], [9.16, 4.525, 7.091], [2.323, 1.757, 8.317], [9.187, 10.18, 11.198], [1.228, 5.606, 11.608], [1.549, 7.945, 9.796], [2.502, 4.258, 5.088], [5.231, 5.897, 5.31], [9.143, 8.168, 9.184], [9.78, 3.134, 9.786], [0.892, 1.212, 8.839], [1.892, 6.64, 8.88], [4.29, 9.428, 10.469], [2.062, 4.452, 14.439], [6.396, 6.218, 6.454], [4.593, 9.788, 13.55], [6.425, 4.864, 7.391], [9.197, 1.808, 7.48], [8.256, 10.863, 15.184], [5.918, 7.503, 7.309], [6.14, 3.351, 6.814], [2.119, 2.193, 6.765], [5.834, 2.175, 7.884], [3.044, 2.814, 9.294], [3.899, 4.96, 5.737], [3.91, 0.81, 13.588], [10.445, 3.09, 5.506], [4.702, 3.563, 6.065], [3.878, 8.755, 14.524], [2.024, 2.312, 11.695], [1.219, 7.179, 11.217], [10.124, 5.087, 11.666], [2.078, 4.705, 10.606], [2.931, 3.334, 10.838], [4.407, 3.618, 11.435], [0.235, 8.638, 9.089], [7.493, 2.953, 5.931], [9.609, 2.805, 12.544], [0.176, 10.421, 11.747], [8.929, 8.604, 10.773], [7.682, 3.995, 11.302], [9.209, 6.753, 8.298], [0.376, 6.528, 6.479], [5.028, 0.92, 8.548], [8.099, 0.223, 12.333], [9.854, 1.72, 8.962], [5.696, 10.062, 8.048], [9.309, 6.097, 6.849], [1.32, 4.409, 7.46], [6.584, 4.23, 15.326], [6.918, 10.839, 21.07], [3.379, 4.248, 17.333], [1.664, 3.104, 22.835], [5.168, 4.475, 21.36], [5.207, 6.893, 18.989], [8.987, 7.022, 18.692], [3.42, 7.059, 22.463], [1.768, 9.578, 19.229], [1.668, 4.474, 21.362], [5.146, 10.53, 17.357], [8.667, 9.726, 21.363], [3.732, 1.166, 18.306], [5.171, 5.914, 22.886], [7.052, 2.934, 18.663], [0.048, 8.341, 18.69], [6.916, 8.314, 20.878], [-0.08, 7.06, 22.463], [-0.085, 8.312, 20.878], [8.668, 8.355, 22.836], [5.103, 9.463, 19.211], [1.851, 10.829, 17.476], [5.17, 0.664, 22.885], [1.764, 5.648, 17.6], [3.291, 9.344, 17.102], [8.617, 9.487, 19.118], [8.548, 4.174, 19.262], [1.665, 8.354, 22.838], [1.379, 2.026, 18.394], [1.667, 9.724, 21.364], [6.92, 7.06, 22.462], [3.413, 8.312, 20.879], [9.806, 6.482, 14.654], [-0.082, 1.811, 22.46], [-0.082, 10.838, 21.072], [-0.216, 3.26, 18.69], [5.222, 3.985, 19.145], [-0.008, 10.079, 17.401], [7.054, 6.344, 17.375], [-0.086, 3.062, 20.876], [0.63, 3.687, 14.602], [0.817, 8.691, 14.707], [9.012, 6.243, 16.757], [7.017, 7.924, 18.735], [8.668, 0.664, 22.886], [3.411, 3.062, 20.877], [5.123, 5.477, 17.415], [-0.08, 5.59, 21.073], [1.669, 0.663, 22.887], [1.64, 4.32, 19.262], [5.165, 3.105, 22.831], [1.762, 7.007, 19.141], [3.494, 8.107, 18.817], [1.671, 5.912, 22.888], [3.418, 1.811, 22.461], [8.665, 3.105, 22.832], [3.418, 5.589, 21.072], [5.166, 8.355, 22.834], [8.668, 4.476, 21.36], [4.832, 1.378, 15.88], [6.919, 1.812, 22.459], [3.417, 10.838, 21.073], [6.695, 1.073, 18.102], [-0.105, 4.721, 17.302], [5.167, 9.726, 21.362], [3.252, 2.984, 18.821], [6.913, 3.064, 20.876], [5.468, 5.386, 15.422], [8.453, 10.509, 17.208], [8.669, 5.914, 22.886], [0.603, 7.247, 17.009], [6.919, 5.591, 21.07], [8.964, 1.965, 17.919], [9.568, 4.61, 13.918], [8.16, 4.732, 15.364], [2.47, 7.852, 15.492], [8.968, 8.28, 16.217], [6.735, 9.213, 17.174], [6.153, 2.632, 12.065], [6.191, 9.879, 13.869], [8.755, 8.744, 13.718], [0.773, 1.417, 13.08], [2.157, 5.679, 15.473]]}, "run_times": ["melt and quench of 2 cells with the learned potential PET-MAD, 64 runs (154 atoms): 2,175 to 4,203 s each on 4 vCPUs (AMD EPYC, Intel Xeon).", "r²SCAN relaxation, 128 runs (154 atoms): 75 to 1,168 s each on 16 vCPUs (AMD EPYC, Intel Xeon).", "HSE06 single point, 4 runs (154 atoms): 345 to 671 s each on 16 vCPUs (AMD EPYC, Intel Xeon)."]}